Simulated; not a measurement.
{"formula": "C18H14FNO3S", "space_group": "P-1", "property": "band gap", "method": {"name": "HSE06, without phonons or spin–orbit coupling, but for the values that name the coupling", "program": "dft", "known_error": "In our tests on crystals of molecules or rare-gas atoms, HSE06's gap was 2 to 4.6 eV narrower than our G₀W₀'s and 3.8 narrower than one measured band gap, though 0.3 above one edge of absorption."}, "notes": ["HSE06's band edges were sought on its k-mesh, at points where the ground state's bands lie at or near their edges, and where its own levels pointed to a narrower gap. So a place that symmetry doesn't fix is usually taken from those bands, and is only rough.", "Coordinates of k are in the reciprocal axes of the conventional cell."], "structure": {"cell": {"a": 8.081, "b": 9.419, "c": 11.314, "alpha": 102.22, "beta": 108.69, "gamma": 103.03}, "sites": [["C", "2i", 0.0335, 0.4785, 0.1854], ["C", "2i", 0.0666, 0.3513, 0.1241], ["C", "2i", 0.1469, 0.6229, 0.2026], ["C", "2i", 0.2113, 0.3631, 0.0817], ["C", "2i", 0.2095, 0.1689, 0.6391], ["C", "2i", 0.2229, 0.1206, 0.5185], ["C", "2i", 0.2358, 0.3228, 0.6951], ["C", "2i", 0.2285, 0.8153, 0.6943], ["C", "2i", 0.2341, 0.7726, 0.5707], ["C", "2i", 0.2621, 0.2276, 0.4561], ["C", "2i", 0.2741, 0.4287, 0.6307], ["C", "2i", 0.2868, 0.3813, 0.5098], ["C", "2i", 0.2925, 0.638, 0.161], ["C", "2i", 0.3253, 0.5082, 0.1014], ["C", "2i", 0.3897, 0.8614, 0.8056], ["C", "2i", 0.3997, 0.7755, 0.5569], ["C", "2i", 0.4399, 0.1819, 0.3317], ["C", "2i", 0.4444, 0.1381, 0.2066], ["H", "2i", 0.0806, 0.5374, 0.783], ["H", "2i", 0.1191, 0.724, 0.2472], ["H", "2i", 0.0998, 0.8147, 0.7047], ["H", "2i", 0.1083, 0.7363, 0.484], ["H", "2i", 0.18, 0.087, 0.6898], ["H", "2i", 0.1612, 0.0396, 0.1072], ["H", "2i", 0.2041, 0.0016, 0.4732], ["H", "2i", 0.2287, 0.3597, 0.7902], ["H", "2i", 0.2952, 0.5488, 0.6743], ["H", "2i", 0.316, 0.4615, 0.4575], ["H", "2i", 0.3812, 0.75, 0.1739], ["H", "2i", 0.3879, 0.8963, 0.9026], ["H", "2i", 0.4043, 0.7424, 0.4606], ["H", "2i", 0.4382, 0.5193, 0.0689], ["O", "2i", 0.0668, 0.1073, 0.8905], ["O", "2i", 0.2711, 0.179, 0.3341], ["O", "2i", 0.4031, 0.2444, 0.9711], ["N", "2i", 0.2776, 0.09, 0.0945], ["S", "2i", 0.2404, 0.1958, -0.0029], ["F", "2i", 0.045, 0.7884, 0.8968]], "relaxed_in": "r²SCAN+rVV10", "starting_structure": "a measured one from the Crystallography Open Database"}, "values": {"band_gap_eV": 4.21, "gap_type": "indirect", "valence_top_at": "zone-boundary point k = (0, 0.5, 0)", "conduction_bottom_at": "zone-boundary point k = (−0.5, 0.5, 0.5)", "least_direct_gap_eV": 4.28, "least_direct_gap_at": "near k = (−0.35, 0.5, 0.4)", "band_gap_with_spin_orbit_eV": 4.21}, "ground_state": {"method": "r²SCAN+rVV10", "program": "dft", "energy_above_hull_meV_per_atom": 268, "band_gap_eV": 3.42, "magnetic_order": "none"}, "notes_on_the_results": {"notes": ["Spin–orbit coupling doesn't change the gap in r²SCAN on this structure, and so is taken not to change HSE06's."]}, "run_times": {"this_property": ["HSE06 single point with band energies (76 atoms, 8 k-points, bands at 5 k-points): 45 s on 32 vCPUs (Intel Xeon).", "r²SCAN single point, 2 runs (76 atoms): 7 s (12 k-points) and 20 s (60 k-points) on 16 vCPUs (AMD EPYC).", "r²SCAN single point with band energies, 3 runs (76 atoms, 12 k-points): from 11 s (bands at 15 k-points) to 29 s (bands at 70 k-points) on 16 vCPUs (AMD EPYC), summing to 60 s.", "r²SCAN+SOC single point with band energies (76 atoms, 12 k-points, with a search for the band edges over many further k-points): 24 s on 16 vCPUs (AMD EPYC).", "Together these used 54 vCPU-minutes.", "Of these, the runs added for a study of the band edges with spin–orbit coupling (methods run: r²SCAN, r²SCAN+SOC) used 30 vCPU-minutes.", "A calculation may also rest on runs that weren't added for it."]}}